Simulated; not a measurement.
{"formula": "Na2Mo2O7", "space_group": "Cmce", "property": "effective masses", "method": {"name": "r²SCAN without spin–orbit coupling or phonons, as the bare bands' conductivity masses, averaged over each edge's carriers at 300 K", "program": "The DFT code and BoltzTraP2 26.3.1", "known_error": "We have no test on bands as narrow as its holes', whose masses depend strongly on the functional, and whose real carriers often hop as small polarons, while in our tests the electrons' masses of 12 semiconductors were 8% off HSE06's."}, "notes": ["A carrier's mass is the harmonic mean over directions.", "The distance to the next band is the least at one k-point, among the states within 0.1 eV of the edge.", "Values are capped at 50 mₑ. A heavier mass is only rough, and the interpolation's noise can make it far too light.", "Coordinates of k are in the reciprocal axes of the conventional cell.", "The remaining notes are on the crystal's structure and ground state.", "In a wide-gap oxide of Ti, V, Nb, Ta, Mo or W, the gap in r²SCAN is typically 0 to 15% below the measured edge of absorption, by our tests."], "caution": "The crystal's structure or ground state is in some doubt; see the notes after the results.", "structure": {"cell": {"a": 7.178, "b": 11.849, "c": 14.745}, "sites": [["Na", "8d", 0.2475, 0, 0], ["Na", "8f", 0, 0.1775, 0.1552], ["Mo", "8e", 0.25, 0.416, 0.25], ["Mo", "8f", 0, 0.2473, 0.9159], ["O", "8f", 0, 0.1243, 0.7184], ["O", "8f", 0, 0.1233, 0.4714], ["O", "8f", 0, 0.1394, 0.9981], ["O", "16g", 0.2001, 0.0063, 0.1619], ["O", "16g", 0.2015, 0.2334, 0.8455]], "relaxed_in": "r²SCAN", "starting_structure": "a calculated one from the Materials Project"}, "values": {"electron_mass_mₑ": 2.3, "electron_masses_by_direction_mₑ": {"along a": 0.76, "along b": "over 50", "along c": "over 50"}, "electron_density_of_states_mass_mₑ": 12, "effective_density_of_conduction_states_at_300_K_per_cm3": 1.1e+21, "conduction_bottom_at": "near k = (0.44, 0.05, 0)", "distance_to_the_next_conduction_band_eV": 0.0, "hole_mass_mₑ": 8.5, "hole_masses_by_direction_mₑ": {"along a": 4.3, "along b": 13, "along c": 23}, "hole_density_of_states_mass_mₑ": 14, "effective_density_of_valence_states_at_300_K_per_cm3": 1.3e+21, "valence_top_at": "near k = (0.44, 0.05, 0)", "distance_to_the_next_valence_band_eV": 0.0}, "ground_state": {"method": "r²SCAN", "program": "dft", "energy_above_hull_meV_per_atom": 0, "magnetic_order": "none"}, "notes_on_the_results": {"notes": ["Electrons, whose edge lies at a point near k = (0.44, 0.05, 0): 0.76 mₑ along a, 120 along b and 620 along c, with a harmonic mean of 2.27. Their density-of-states mass, with all bands and valleys, is 12.3 mₑ. At the edge's own wavevector, the next band lies 0.01 eV higher. Among the states within 0.1 eV of the edge, that vertical distance falls to zero.", "The remaining notes are on the crystal's structure and ground state.", "Learned potentials relaxed some other structures of this formula and put them higher, and DFT didn't calculate them, so one may still be lower."]}, "run_times": {"this_property": ["r²SCAN single point with band energies, 6 runs (44 atoms, 16 k-points): from 17 s (bands at 26 k-points) to 90 s (bands at 320 k-points) on 16 vCPUs (AMD EPYC), summing to 6.2 min.", "r²SCAN single point with band energies (44 atoms, 16 k-points, bands at 2 k-points): 23 s on 4 vCPUs (AMD EPYC).", "BoltzTraP2, band interpolation and Boltzmann transport (44 atoms, 20 bands, 588 irreducible k-points): 22 s on 4 vCPUs (AMD EPYC).", "Together these used 1.7 vCPU-hours."]}}